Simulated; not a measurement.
{"formula": "LuBi3O4Cl4", "space_group": "Amm2", "property": "band gap", "method": {"name": "HSE06, without phonons or spin–orbit coupling, but for the values that name the coupling", "program": "dft", "known_error": "In our tests on 56 compounds of Tl, Pb or Bi, HSE06 without spin–orbit coupling missed the measured gap by 0.5 eV on average, and was usually too wide."}, "notes": ["The change that spin–orbit coupling makes to the gap is from HSE06 made self-consistent with it.", "In our tests on 16 gaps under 4 eV, HSE06 with the coupling was 0.2 eV narrower than measured on average, and it can be 1 eV narrower in an ionic crystal.", "Coordinates of k are in the reciprocal axes of the conventional cell."], "values": {"band_gap_eV": 3.85, "gap_type": "direct", "valence_top_at": "zone-boundary point k = (0, 0, 1)", "conduction_bottom_at": "zone-boundary point k = (0, 0, 1)", "least_direct_gap_eV": 3.85, "band_gap_with_spin_orbit_eV": 3.4, "least_direct_gap_with_spin_orbit_eV": 3.4}, "structure": {"cell": {"a": 3.809, "b": 7.727, "c": 14.831}, "sites": [["Lu", "2a", 0, 0, 0], ["Bi", "2a", 0, 0, 0.4967], ["Bi", "4e", 0.5, 0.2467, 0.164], ["O", "2b", 0.5, 0, 0.0814], ["O", "2b", 0.5, 0, 0.5781], ["O", "4d", 0, 0.25, 0.0778], ["Cl", "2a", 0, 0, 0.2611], ["Cl", "2a", 0, 0, 0.7539], ["Cl", "4e", 0.5, 0.2184, 0.9097]], "relaxed_in": "r²SCAN+rVV10", "starting_structure": "a calculated one, made by putting other elements into a structure from the Materials Project or the Crystallography Open Database and relaxing it with the learned potential PET-OMat"}, "ground_state": {"method": "r²SCAN+rVV10", "program": "dft", "energy_above_hull_meV_per_atom": 7, "band_gap_eV": 3.25, "band_gap_with_spin_orbit_eV": 2.8, "magnetic_order": "none"}, "run_times": {"this_property": ["HSE06 single point with band energies, 2 runs (12 atoms, 32 k-points): 9 s (bands at 1 k-point) and 14 s (bands at 2 k-points) on 16 vCPUs (AMD EPYC).", "HSE06+SOC single point with band energies (12 atoms, 32 k-points, bands at 2 k-points): 2.8 min on 16 vCPUs (Intel Xeon).", "Together these used 51 vCPU-minutes."]}}